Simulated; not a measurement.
{"formula": "Ru2SiB2", "space_group": "I4/mmm", "property": "plasma frequency and Fermi velocity", "method": {"name": "r²SCAN", "program": "The DFT code and BoltzTraP2 26.3.1", "known_error": "In our tests on 28 metals, its plasma frequencies missed the measured ones by 13% in the median and were mostly too high, most of all in the magnets Fe and FeSn, at 1.7 and 2.6 times the measured."}, "notes": ["BoltzTraP2 interpolated the bands from 918 irreducible k-points. The sums over the Fermi surface are at 300 K, without spin–orbit coupling. The plasma frequency is Drude's, unscreened. All electrons are taken to have one mean free path λ, which isn't calculated. Correlations that make electrons heavier are left out."], "values": {"plasma_frequency_eV": 2.42, "rms_fermi_velocity_1e5_m_per_s": 3.47, "resistivity_times_mean_free_path_1e-16_ohm_m2": 36.0, "lowest_plasma_frequency_eV": 2.21, "highest_plasma_frequency_eV": 2.51, "resistivity_times_mean_free_path_along_best_axis_1e-16_ohm_m2": 28.2, "resistivity_times_mean_free_path_along_worst_axis_1e-16_ohm_m2": 41.7}, "structure": {"cell": {"a": 2.893, "c": 12.341}, "sites": [["Ru", "4e", 0, 0, 0.383], ["Si", "2a", 0, 0, 0], ["B", "4d", 0, 0.5, 0.25]], "relaxed_in": "r²SCAN", "starting_structure": "a calculated one from the Alexandria database"}, "ground_state": {"method": "r²SCAN", "program": "dft", "energy_above_hull_meV_per_atom": 0, "magnetic_order": "none"}, "notes_on_the_results": {"notes": ["The plasma frequency is 2.51 eV in the ab plane and 2.21 along c, with a root mean square of 2.42. On their own k-mesh, these sums have 0.19 states per eV and atom at the Fermi level.", "The resistivity times λ is 41.7 × 10⁻¹⁶ Ω m² in the ab plane and 28.2 along c, with a harmonic mean of 36.0."]}, "run_times": {"this_property": ["r²SCAN single point with band energies, 4 runs (5 atoms, 800 k-points): from 6 s (bands at 157 k-points) to 11 s (bands at 351 k-points) on 4 vCPUs (AMD EPYC), summing to 35 s.", "r²SCAN single point with band energies (5 atoms, 800 k-points, bands at 918 k-points): 6 s on 16 vCPUs (AMD EPYC).", "BoltzTraP2, band interpolation and Boltzmann transport, 3 runs (5 atoms, 4 bands): from 7 s (157 irreducible k-points) to 14 s (918 irreducible k-points) on 4 vCPUs (AMD EPYC), summing to 29 s.", "Together these used 5.9 vCPU-minutes."]}}